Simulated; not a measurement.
{"formula": "CaMg3(CO3)4", "space_group": "R32", "property": "point defect", "of": {"defect": "interstitial Mg"}, "method": {"name": "DD-RSH-CAM supercell at one k-point, with the atoms held where r²SCAN left them after a search in PBEsol, and corrected for its size", "program": "VASP 6.6.1, with our DFT code for the band gap and the permittivities, and pydefect 0.10.1 for the correction", "known_error": "This sort of defect wasn't checked systematically, but donors' levels deeper than 0.1 eV were 0.4 eV from measured ones on average, and anion vacancies' 0.2 eV."}, "notes": ["Charges from +2 to −4 were calculated, in a supercell of 80 atoms whose images lie 9.5 Å apart. There, at one mean-value k-point, away from Γ, VASP relaxed 15 defect structures with PBEsol, and then, with r²SCAN, the best at each charge that the defect held. A relaxation stops, often at its first step in the second functional, once it is predicted to gain under 4 meV more in the first or 8 meV in the second, and that gain is counted. One that runs out of steps may have up to 50 meV left. The size correction (after Kumagai and Oba) uses a static permittivity of 7.8 to 8.5 by axis.", "A charge more negative than 0 would be unusual for this defect, and isn't counted.", "Only its likeliest places were calculated, so a lower one may have been missed. Only the nearest neighbours are listed, so longer bonds may be left out.", "In our tests on nine oxides of Zn, Cd or main-group metals, DD-RSH-CAM's gap was always wider than the measured one, by 0.7 eV on average. So this gap may be too wide, and levels may lie nearer one edge or both than is given.", "The remaining notes are on the crystal's structure and ground state.", "The gap in r²SCAN is typically 20 to 30% too narrow, by our tests."], "caution": "Some of these results are doubtful; see the notes after them.", "values": {"host_band_gap_eV": 10.15, "stable_charges": [2, 1, 0], "further_charges_may_be_stable": true, "transition_levels": [{"charges": "+2/+1", "above_valence_band_eV": 6.57, "below_conduction_band_eV": 3.57}, {"charges": "+1/0", "above_valence_band_eV": 7.05, "below_conduction_band_eV": 3.1}]}, "structure": {"cell": {"a": 9.507, "c": 7.773}, "sites": [["Ca", "3a", 0, 0, 0], ["Mg", "9d", 0.5438, 0, 0], ["C", "3b", 0, 0, 0.5], ["C", "9e", 0.4553, 0, 0.5], ["O", "9e", 0.5909, 0, 0.5], ["O", "9e", 0.8649, 0, 0.5], ["O", "18f", 0.0106, 0.2088, 0.1826]], "relaxed_in": "r²SCAN", "starting_structure": "a measured one from the Crystallography Open Database"}, "ground_state": {"method": "r²SCAN", "program": "our DFT code", "energy_above_hull_meV_per_atom": 5, "magnetic_order": "none"}, "notes_on_the_results": {"notes": ["VASP then ran DD-RSH-CAM on seven of the defect's structures and on the perfect cell, with the atoms held. Those are the states that were stable in r²SCAN or might become so, and the hybrid hasn't tested any other charge. The valence-band top is the perfect cell's highest level, moved by r²SCAN's step from its k-point to the true top, and the gap of 10.1 eV is DD-RSH-CAM's by our DFT code. DD-RSH-CAM's share of exact exchange falls from 100% at short range to 38% at long range, which is the inverse of the crystal's electronic permittivity, and is half way between at 0.3 Å.", "The study in r²SCAN has these doubts. At a charge of −1, but for the move of the conduction-band bottom to HSE06's, electrons are bound hardly more deeply than in the perfect crystal, if at all, and may lie on the host. So that charge isn't counted. Whether a charge more negative than 0 is stable isn't known, since that turns on an energy that this method can't give. The hybrid ran only on its structures, so a level beside a charge of −1 isn't settled here either.", "As the Fermi level rises through the gap, the defect's charge seems to go from +2 to +1, then 0, then −1, then −2, then −3, then −4. (+2/+1) lies 6.57 eV above the valence-band top and 3.57 eV below the conduction-band bottom. (+1/0) lies 7.05 eV above the valence-band top and 3.10 eV below the conduction-band bottom. (0/−1) isn't settled, and came out 7.60 eV above the valence-band top and 2.55 eV below the conduction-band bottom. (−1/−2) isn't settled, and came out 8.04 eV above the valence-band top and 2.10 eV below the conduction-band bottom. (−2/−3) isn't settled, and came out 8.97 eV above the valence-band top and 1.18 eV below the conduction-band bottom. (−3/−4) isn't settled, and came out 9.32 eV above the valence-band top and 0.83 eV below the conduction-band bottom.", "Counting from the valence-band top, the study from r²SCAN's energies, in HSE06's gap of 7.0 eV, has (+2/+1) at 4.34 eV; (+1/0) at 4.68 eV; (0/−1) at 5.55 eV; (−1/−2) at 5.73 eV; (−2/−3) at 6.78 eV; (−3/−4) at 6.83 eV. That puts (+2/+1) 2.69 eV, (+1/0) 2.36 eV, (0/−1) 1.49 eV, (−1/−2) 1.31 eV, (−2/−3) 0.25 eV and (−3/−4) 0.20 eV below HSE06's conduction-band bottom. Not all of that study's levels are settled.", "At a charge of +2, it has 6 O at 1.92 to 2.12 Å and 2 C at 2.25 to 2.32 Å. At a charge of +1, with one unpaired electron and 61% of the atoms' spin on one C, it has 6 O at 1.92 to 2.18 Å and 2 C at 2.29 to 2.32 Å. At a charge of 0, it has 5 O at 1.90 to 2.18 Å and 1 C at 2.05 Å. At a charge of −1, with one unpaired electron and 58% of the atoms' spin on one C, it has 5 O at 1.95 to 2.16 Å and 1 C at 2.04 Å. At a charge of −2, it has 5 O at 1.92 to 2.22 Å and 1 C at 2.05 Å.", "At a charge of 0, DD-RSH-CAM leaves a force of 1.2 eV/Å, net of any in the perfect cell, on an atom, so that state might gain up to some tenths of an eV by relaxing.", "At a charge of −1 or −2 or −3 or −4 the defect has more electrons than its kind usually holds. The extra electrons may be trapped on the host's atoms beside it, and no run shows whether they would be lower if trapped far away."]}, "run_times": {"this_property": ["Our DFT code, r²SCAN DFPT permittivity and Born charges with their ground state (20 atoms, 54 k-points, further k-points of its own for the field's response): 8 s on 16 vCPUs (AMD EPYC).", "Our DFT code, RPA@r²SCAN dielectric matrix at one q-point with its ground state (20 atoms, 4 k-points, 846 empty bands, 150 eV screening cutoff): 14 s on 16 vCPUs (AMD EPYC).", "Our DFT code, DD-RSH-CAM single point (20 atoms, 3×3×3 k-mesh): 13 s on 16 vCPUs (AMD EPYC).", "Our DFT code, DD-RSH-CAM's screened stand-in single point with band energies (20 atoms, 3×3×3 k-mesh, bands at 4 k-points): 44 s on 16 vCPUs (AMD EPYC).", "Our DFT code, r²SCAN single point (20 atoms, 54 k-points): 12 s on 4 vCPUs (AMD EPYC).", "Our DFT code, HSE06 single point with band energies (20 atoms, 3×3×3 k-mesh, bands at 4 k-points): 36 s on 16 vCPUs (AMD EPYC).", "Our DFT code, r²SCAN single point with band energies (20 atoms, 100 k-points, bands at 4 k-points): 14 s on 4 vCPUs (AMD EPYC).", "Our DFT code, r²SCAN DFPT Γ-point phonons, permittivity and Born charges with their ground state (20 atoms, 54 k-points, further k-points of its own for the field's response): 31 s on 16 vCPUs (AMD EPYC).", "pydefect, finite-size charge corrections, 25 runs: 2 to 3 s each on 4 vCPUs, summing to 62 s.", "Its runs, timed or not, include those on the perfect crystal, and the semilocal search for the defect's structures."]}}